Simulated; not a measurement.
{"property": "capture of carriers at a defect's level", "host": "germanium", "formula": "Ge", "space_group": "Fd-3m", "defect": "Al on a site of Ge next to S on a site of Ge", "symbol": "Al_Ge–S_Ge", "level": "(+1/0)", "series": ["Capture at the levels of Al_Ge–S_Ge in germanium", "Capture at the (+1/0) level of Al_Ge in germanium, alone and with a neighbouring defect", "Capture at the (+1/0) level of S_Ge in germanium, alone and with a neighbouring defect"], "method": "Every value is calculated by DFT, and not measured, in our plane-wave PAW DFT code. Each is under its method's name: the screened hybrid HSE06; DD-r²SCAN, which is r²SCAN with a share of 1/ε∞ = 0.065 of unscreened exact exchange; the middle-range hybrid HISS; or plain r²SCAN, whose gap is too narrow. The cell has 216 sites, on the measured lattice (at 298 K, doi:10.1107/S0021889875010965), with a shifted 2×2×2 k-mesh and smooth cutoffs centred on 360 eV (HSE06 and HISS) and 390 eV (DD-r²SCAN and r²SCAN). The defect's runs and the band edges take large frozen cores for Ge. Each charge's start came from a search of many sites, shapes and spins in r²SCAN and HSE06, on an earlier build. HSE06 relaxed those starts. To find two states that a downhill path joins, one charge's structure is then given the other charge and relaxed. Each method relaxed both states at those spins, and followed each along the line through the minima, with closed shells kept unpolarised. Lower electronic states were searched for at both minima's structures, and not at the other points. The points take a looser SCF tolerance than the default, which moved a test's energy by under 0.2 meV. Where the carrier leaves its orbital on the defect, the difference of the two curves is extended as a straight line. Levels have Kumagai and Oba's correction (Phys. Rev. B 89, 195205), and count from that method's own band edges. Cross-sections follow Alkauskas, Yan and Van de Walle (Phys. Rev. B 90, 075202), on each method's anharmonic curves. All take HSE06's electron–phonon coupling with the bands within 26 meV of the edge, uncorrected for the cell's charge, and a point charge's Sommerfeld factor at HSE06's harmonic mean mass. That analysis is by our own code. There is no spin–orbit coupling, dispersion term, vibrational entropy or narrowing of the gap by vibrations.", "lab_check": {"result": "This kind missed most of the marks that were set before it was compared with measurements. Only its levels passed. The figures are HSE06's, mostly for Si, Ge and GaN, and no gate oxide or silicon nitride was checked.", "levels": "Passed in HSE06 and DD-r²SCAN, and missed in the other two. 55 of 57 were found, and missed by 0.13 eV on average (10% of the gap), and by up to 0.67. DD-r²SCAN's missed by 0.13, HISS's by 0.18 and r²SCAN's by 0.28. Differences within a host missed by 0.14 eV, which is 90% of their mean size, though those over 0.2 eV had the right sign in 93% of pairs. The only three in oxides (Ga₂O₃ and ZnO) were all about 0.4 eV too shallow (34 to 71% of their depth). HSE06's gaps of GaN and AlN are 8% too narrow, and the other hybrids' 5 to 16% too wide. Oxides' gaps may be further off.", "relaxation_energies": "Missed. 20 were too large by 0.17 eV on average (53% of the measured mean), as an offset and not a factor, and the other hybrids' were larger still. In GaN about 0.07 eV of that comes from how the measured ones are defined. Changes within a host were good to 28%, and those over 0.1 eV had the right sign in 96% of pairs. Ten phonon energies were 37% too low, largely as they leave out the ions beyond the cell.", "light": "Missed. All 16 energies were too low, by 0.45 eV on average (17%; DD-r²SCAN's missed by 12% and HISS's by 11%) and by up to 1.3 in ZnO, though changes over 0.2 eV within a host all had the right sign. Ten widths in GaN were within 11% on average, but their order was unreliable.", "cross_sections": "Missed badly. 30 of 44 got a value. The 16 that release under three times their relaxation energy were off by a median factor of 10, and by up to 10⁵. The other 14 were off by a median factor of about 6,000, and by up to 10¹⁰ or more, nearly all too low, as were all 7 at attractive centres.", "barriers": "Missed. The cross-sections' own had a value for only 11, which missed by 0.02 eV on average, or as much as their size. Of the 16 classical barriers on the curves, 8 were under 0.1 eV, and the rest were 0.12 to 2.3 eV. So a high barrier or a small cross-section here doesn't show that the real capture is slow."}, "known_error": "A random sample, of 69 levels of 25 defects, was repeated in HSE06 in a cell about twice as large, at one k-point. In gaps over 2 eV the levels moved by 0.3% of the gap on average, the relaxation energies by 1.5% of their mean and the barriers by 5% of theirs. In narrower gaps those were 1.3%, 7% and 27%, the last mostly in a few cases. Cross-sections typically moved under twofold, but at worst by over 10⁵ (in Ge). By the later, fuller set of those repeats, about one in nine distances between the minima, and one in seven Huang–Rhys factors, moved by 10% or more. Searching 26 crossings in all coordinates changed their barriers by about 20% of their mean, and lowered 5 by over 0.1 eV. In a small cell, VASP's HSE06 repeated 172 sums of the two relaxation energies to 0.3% of their mean in the wider gaps, and to 0.5% in the narrower. In one more it ended in another electronic state, and was 55% higher. A barrier that rests on an extended curve is rough. Searching 61 defects again, with three times the random moves, found a lower state at 7 of their 183 stable charges (4%).", "definitions": "Q is the mass-weighted distance along the straight line from the higher charge's minimum (x = 0) to the lower's (x = 1). A charge's relaxation energy is its energy at the other's structure above its own minimum. Its phonon energy is from the cell's curvature along Q about that minimum, and its Huang–Rhys factor counts the phonons in its relaxation. A barrier on the curves is the least classical energy at which the two states meet, with the carrier at its band's edge. Tunnelling or a crossing off the line can make a real activation energy far lower, and a repulsive centre's field adds to it. Marcus's is (released − λ)²/4λ, for the mean relaxation energy λ, where the two are within twofold. A capture is inverted if it releases more than the final charge's relaxation energy. Light's energies are vertical ones, between the level and that band's edge. They're given where they lie in the gap and both charges keep the carrier on the defect, and don't show that it glows. A width is at half height, for a Gaussian. It takes one vibration along the line for all those in the cell, and so is narrower than they would give wherever soft and stiff ones both take part. A cross-section is for direct capture by many phonons alone, into one final structure, and is the coefficient over √(3kT/m), with the density-of-states mass. It leaves out capture through excited or hydrogen-like states, other vibrations, Auger capture and light, so a real one can be far larger. The carrier is taken to be in its band, though many oxides trap holes by themselves. A host's atom between the sites, with an empty site beside it, has sometimes just swung aside by about 1 Å, with its bonds whole. A small v is a vacancy.", "notes_with_values_in_HSE06_unless_they_name_another_method": ["Some of these results are doubtful; see the notes after them."], "band_gap_eV": {"HSE06": 0.79, "DD-r²SCAN": 0.7, "HISS": 1.06, "r²SCAN": 0.45}, "level_above_valence_band_eV": {"HSE06": 0.55, "DD-r²SCAN": 0.44, "HISS": 0.77, "r²SCAN": 0.27}, "distance_between_the_minima_u½Å": {"HSE06": 1.33, "DD-r²SCAN": 1.28, "HISS": 1.37, "r²SCAN": 1.04}, "longest_move_of_an_atom_Å": {"HSE06": 0.06, "DD-r²SCAN": 0.06, "HISS": 0.06, "r²SCAN": 0.05}, "states": [{"charge": 1, "net_spin_μB": 0, "structure_in_HSE06": "One S lies on a 4-fold site of Ge, with 1 Al at 2.44 Å and 3 Ge at 2.50 Å. One Al lies on a 4-fold site of Ge, with 1 S at 2.44 Å and 3 Ge at 2.46 Å. Those two atoms are 2.44 Å apart.", "relaxation_energy_eV": {"HSE06": 0.04, "DD-r²SCAN": 0.04, "HISS": 0.05, "r²SCAN": 0.03}, "phonon_energy_meV": {"HSE06": 14, "DD-r²SCAN": 15, "HISS": 15, "r²SCAN": 15}, "Huang_Rhys_factor": {"HSE06": 3.1, "DD-r²SCAN": 2.9, "HISS": 3.5, "r²SCAN": 1.9}}, {"charge": 0, "net_spin_μB": 1, "structure_in_HSE06": "One S lies on a 4-fold site of Ge, with 1 Al at 2.41 Å and 3 Ge at 2.52 Å. One Al lies on a 4-fold site of Ge, with 1 S at 2.41 Å and 3 Ge at 2.46 Å. Those two atoms are 2.41 Å apart.", "relaxation_energy_eV": {"HSE06": 0.04, "DD-r²SCAN": 0.04, "HISS": 0.05, "r²SCAN": 0.02}, "phonon_energy_meV": {"HSE06": 13, "DD-r²SCAN": 13, "HISS": 15, "r²SCAN": 13}, "Huang_Rhys_factor": {"HSE06": 2.7, "DD-r²SCAN": 2.6, "HISS": 3.2, "r²SCAN": 1.7}}], "electron_capture": {"reaction": "Al_Ge–S_Ge(+1) + e⁻ → Al_Ge–S_Ge(0)", "centre": "attractive", "energy_released_eV": {"HSE06": 0.25, "DD-r²SCAN": 0.26, "HISS": 0.29, "r²SCAN": 0.17}, "barrier_rests_on_an_extended_curve_in": "HSE06, DD-r²SCAN, HISS and r²SCAN", "barrier_on_the_curves_eV": {"HSE06": 0.36, "DD-r²SCAN": 0.45, "HISS": 0.38, "r²SCAN": 0.32}, "Marcus's_barrier_eV": {"HSE06": 0.26, "DD-r²SCAN": 0.32, "HISS": 0.3, "r²SCAN": 0.22}, "emitted_light_eV": {"HSE06": 0.21, "DD-r²SCAN": 0.23, "HISS": 0.24, "r²SCAN": 0.15}, "its_width_at_0_K_eV": {"HSE06": 0.05, "DD-r²SCAN": 0.05, "HISS": 0.06, "r²SCAN": 0.04}, "absorbed_light_that_frees_the_carrier_eV": {"HSE06": 0.29, "DD-r²SCAN": 0.3, "HISS": 0.34, "r²SCAN": 0.2}, "doubts_on_the_cross_section": "In HSE06 the capture releases over three times its relaxation energy, where one vibration gives far too little, and other routes usually take over. An attractive centre often captures much faster through its hydrogen-like states.", "direct_multiphonon_cross_section_at_300_K_cm²": {"HSE06": 1.7e-17, "DD-r²SCAN": 2.4e-18, "HISS": 7.5e-18, "r²SCAN": 1.1e-16}, "its_range_among_the_hybrids_in_decades": 0.9, "in_HSE06": {"coupling_eV_per_u½Å": 0.021, "coupling_taken_at": "Al_Ge–S_Ge(0)", "Sommerfeld_factor_at_300_K": 3.8, "coefficient_at_300_K_cm³_per_s": 4.3e-10, "cross_section_cm²": {"150 K": 4e-19, "450 K": 1.4e-16}, "its_activation_energy_near_300_K_eV": 0.14}}, "hole_capture": {"reaction": "Al_Ge–S_Ge(0) + h⁺ → Al_Ge–S_Ge(+1)", "centre": "neutral", "energy_released_eV": {"HSE06": 0.55, "DD-r²SCAN": 0.44, "HISS": 0.77, "r²SCAN": 0.27}, "barrier_on_the_curves_eV": {"HSE06": 1.05, "DD-r²SCAN": 0.66, "HISS": 2.1, "r²SCAN": 0.3}, "Marcus's_barrier_eV": {"HSE06": 1.58, "DD-r²SCAN": 1.06, "HISS": "over 2.5", "r²SCAN": 0.61}, "emitted_light_eV": {"HSE06": 0.5, "DD-r²SCAN": 0.4, "HISS": 0.72, "r²SCAN": 0.25}, "its_width_at_0_K_eV": {"HSE06": 0.06, "DD-r²SCAN": 0.06, "HISS": 0.07, "r²SCAN": 0.05}, "absorbed_light_that_frees_the_carrier_eV": {"HSE06": 0.58, "DD-r²SCAN": 0.48, "HISS": 0.82, "r²SCAN": 0.3}, "doubts_on_the_cross_section": "In HSE06 the capture releases over three times its relaxation energy, where one vibration gives far too little, and other routes usually take over.", "direct_multiphonon_cross_section_at_300_K_cm²": {"HSE06": "under 1e-24", "DD-r²SCAN": 1.6e-24, "HISS": "under 1e-24", "r²SCAN": 1.4e-20}, "in_HSE06": {"coupling_eV_per_u½Å": 0.0009, "coupling_taken_at": "Al_Ge–S_Ge(+1)", "Sommerfeld_factor_at_300_K": 1.0}}, "agreement_between_methods": {"the_level_lies": {"in the gap's upper half": "HSE06, DD-r²SCAN, HISS and r²SCAN"}, "the_lower_barrier_on_the_curves_is": {"the electron's": "HSE06, DD-r²SCAN and HISS", "neither, within 0.05 eV or both too high": "r²SCAN"}, "the_electron's_capture_is": {"inverted": "HSE06, DD-r²SCAN, HISS and r²SCAN"}, "the_hole's_capture_is": {"inverted": "HSE06, DD-r²SCAN, HISS and r²SCAN"}, "range_of_λ_among_the_hybrids_as_percent_of_its_mean": 25}, "atoms_in_HSE06": {"orbital_that_takes_the_carrier": "By Löwdin's projections at x = 0.5 and one k-point, which can make like atoms differ, it has 13% on Ge6 (mostly p), 13% on Ge5 (mostly p), 8% on S1 (mostly s) and 8% on Ge4 (mostly p), and 26% on the half of the atoms that is furthest from the defect.", "bonds_and_near_distances_that_change_most_Å_from_+1_to_0": ["S1–Al1 2.444 → 2.412", "Ge4–Ge9 2.467 → 2.447", "Ge7–Ge6 2.467 → 2.447", "Ge4–Ge10 2.467 → 2.447", "Ge11–Ge6 2.467 → 2.448", "Ge5–Ge8 2.467 → 2.448"], "columns": "atom | place at x = 0, in Å from the defect's middle | move to x = 1, in Å | moments at x = 0 and 1, in μB", "nearest_atoms": ["S1 | -0.70 -0.71 0.71 | -0.02 -0.02 0.02 | 0.00 0.07", "Al1 | 0.70 0.71 -0.71 | -0.04 -0.04 0.04 | 0.00 0.02", "Ge1 | 2.14 2.14 0.69 | -0.01 -0.01 0.00 | 0.00 0.00", "Ge2 | 2.14 -0.69 -2.14 | -0.01 0.00 0.01 | 0.00 0.00", "Ge3 | -0.69 2.14 -2.14 | 0.00 -0.01 0.01 | 0.00 0.00", "Ge4 | 0.79 -2.12 2.12 | 0.04 0.00 0.00 | 0.00 0.11", "Ge5 | -2.12 -2.12 -0.79 | 0.00 0.00 -0.04 | 0.00 0.11", "Ge6 | -2.12 0.79 2.12 | 0.00 0.04 0.00 | 0.00 0.11", "Ge7 | -3.49 2.18 0.61 | -0.01 0.01 0.02 | 0.00 0.02", "Ge8 | -3.49 -0.61 -2.18 | -0.01 -0.02 -0.01 | 0.00 0.02", "Ge9 | 2.18 -3.49 0.61 | 0.01 -0.01 0.02 | 0.00 0.02", "Ge10 | 2.18 -0.61 3.49 | 0.01 -0.02 0.01 | 0.00 0.02", "Ge11 | -0.61 2.18 3.49 | -0.02 0.01 0.01 | 0.00 0.02"]}, "curves_in_HSE06": {"columns": "x | Q in u½Å | the cell's energy in eV above its own minimum, of Al_Ge–S_Ge(+1) | of Al_Ge–S_Ge(0). Brackets mark a point that the curve leaves out, as one charge's electrons are changing their state there or before it, and a dash one that wasn't obtained.", "points": ["-7.89 | -10.47 | 2.592 | –", "-5.74 | -7.62 | 1.394 | –", "-3.73 | -4.94 | 0.595 | (0.763)", "-1.78 | -2.37 | 0.138 | (0.268)", "0.00 | 0.00 | 0.000 | 0.037", "0.25 | 0.33 | 0.003 | 0.021", "0.50 | 0.66 | 0.011 | 0.009", "0.75 | 0.99 | 0.025 | 0.002", "1.00 | 1.33 | 0.044 | 0.000", "2.93 | 3.88 | 0.381 | 0.149", "4.83 | 6.41 | 1.044 | 0.614", "6.71 | 8.90 | 2.029 | 1.408", "8.67 | 11.50 | (3.391) | 2.605"]}, "host_crystal": {"primitive_cell_Å": ["0.0000 2.8289 -2.8289", "-2.8285 -2.8288 0.0000", "0.0000 2.8289 2.8289"], "supercell_matrix": [[3, 6, 3], [3, 0, 3], [3, 0, -3]], "nearest_image_Å": 17, "means_over_directions_in_HSE06": {"optical_permittivity": 15.36, "static_permittivity": 15.4}, "masses_of_one_band_and_valley_in_HSE06": {"electron": {"density_of_states": 0.21, "harmonic_mean": 0.12}, "hole": {"density_of_states": 0.39, "harmonic_mean": 0.077}}}, "notes_on_the_results": {"notes_with_values_in_HSE06_unless_they_name_another_method": ["In HSE06 and DD-r²SCAN part of the carrier's orbital lies far from the defect's middle, so its values may depend on the cell's size.", "In r²SCAN the carrier's orbital reaches across much of the cell, so its values may depend on the cell's size."]}, "run_times": ["HSE06 relaxation and search for lower electronic states in our DFT code, 3 runs (216 atoms): 35 to 45 s each on one H100.", "HSE06 in our DFT code: both charges' relaxations, the points of both curves, and the searches for lower electronic states (216 atoms): 366 s on one H100.", "HSE06 relaxation of the perfect supercell, and band edges in the primitive cell, in our DFT code (216 atoms): 15 s on one H100.", "HSE06 electron–phonon couplings with the band edges in our DFT code (216 atoms): 255 s on one H100.", "DD-r²SCAN in our DFT code: both charges' relaxations, the points of both curves, and the searches for lower electronic states (216 atoms): 527 s on one H100.", "DD-r²SCAN relaxation of the perfect supercell, and band edges in the primitive cell, in our DFT code (216 atoms): 21 s on one H200.", "HISS in our DFT code: both charges' relaxations, the points of both curves, and the searches for lower electronic states (216 atoms): 383 s on one H100.", "HISS relaxation of the perfect supercell, and band edges in the primitive cell, in our DFT code (216 atoms): 36 s on one H200.", "r²SCAN in our DFT code: both charges' relaxations, the points of both curves, and the searches for lower electronic states (216 atoms): 3,603 s on 32 vCPUs (AMD EPYC 9755).", "r²SCAN relaxation of the perfect supercell, and band edges in the primitive cell, in our DFT code (216 atoms): 46 s on 32 vCPUs (AMD EPYC)."]}